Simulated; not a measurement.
{"formula": "C7H5AgN2", "space_group": "P2_1/c", "property": "spin–orbit splittings at the band edges", "method": {"name": "r²SCAN with spin–orbit coupling", "program": "dft", "known_error": "In our tests on 11 semiconductors with no atom heavier than tellurium, r²SCAN's split-off energies were typically 5% under the measured ones (in Carrier and Wei, arXiv:cond-mat/0403409), while its gaps are usually too narrow, and its spin splittings have had only one test against measurement (Sakano et al., arXiv:1205.3005)."}, "notes": ["The bands, and so the gap, were made self-consistent with spin–orbit coupling, with no atom moved.", "The crystal has an inversion, which with time reversal keeps every level twofold, so no band's spins are split.", "Coordinates of k are in the reciprocal axes of the conventional cell.", "The remaining notes are on the crystal's structure and ground state.", "The gap in r²SCAN+rVV10 is typically 20 to 30% too narrow, by our tests."], "structure": {"cell": {"a": 4.359, "b": 12.323, "c": 11.446, "beta": 105.09}, "sites": [["Ag", "4e", 0.1032, 0.2358, 0.0921], ["C", "4e", 0.0567, 0.014, 0.3374], ["C", "4e", 0.1092, 0.0358, 0.8755], ["C", "4e", 0.1212, 0.6168, 0.6492], ["C", "4e", 0.1375, 0.5297, 0.2804], ["C", "4e", 0.2879, 0.5664, 0.8625], ["C", "4e", 0.3209, 0.6312, 0.7666], ["C", "4e", 0.4415, 0.7507, 0.1475], ["N", "4e", 0.2013, 0.694, 0.575], ["N", "4e", 0.4755, 0.2158, 0.7373], ["H", "4e", 0.0212, 0.0651, 0.4102], ["H", "4e", 0.2606, 0.025, 0.9662], ["H", "4e", 0.3187, 0.5923, 0.2964], ["H", "4e", 0.4415, 0.578, 0.9528], ["H", "4e", 0.4399, 0.1838, 0.3835]], "relaxed_in": "r²SCAN+rVV10", "starting_structure": "a measured one from the Crystallography Open Database"}, "values": {"r²SCAN_gap_without_the_coupling_eV": 3.24, "r²SCAN_gap_with_the_coupling_eV": 3.23, "valence_top_at": "zone-boundary point k = (0.5, 0, 0)", "conduction_bottom_at": "near k = (0, 0, 0.33)", "valence_spin_splitting_meV": 0, "valence_spin_splitting_coefficient_α_eV_Å": 0, "conduction_spin_splitting_meV": 0, "conduction_spin_splitting_coefficient_α_eV_Å": 0}, "ground_state": {"method": "r²SCAN+rVV10", "program": "dft", "energy_above_hull_meV_per_atom": 209, "magnetic_order": "none"}, "notes_on_the_results": {"notes": ["Without the coupling, neither edge is a threefold level that lies clear of the other bands, so no split-off energy is given."]}, "run_times": {"this_property": ["r²SCAN single point, 2 runs (60 atoms): 10 s (20 k-points) and 16 s (81 k-points) on 16 vCPUs (AMD EPYC).", "r²SCAN single point with band energies, 3 runs (60 atoms, 20 k-points): from 14 s (bands at 22 k-points) to 25 s (bands at 60 k-points) on 16 vCPUs (AMD EPYC), summing to 62 s.", "r²SCAN+SOC single point with band energies (60 atoms, 20 k-points, with a search for the band edges over many further k-points): 31 s on 16 vCPUs (AMD EPYC).", "Together these used 32 vCPU-minutes."]}}